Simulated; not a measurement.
{"material": "amorphous SiO₂/largely crystalline HfO₂ with an oxide layer of 50% Ga and 50% Y", "family": "dipole layers between amorphous silica and largely crystalline hafnia", "design": {"dopant": "Ga", "codopant": "Y", "share": 50}, "added_cations_1e14_per_cm2": {"Ga": 3.63, "Y": 3.63}, "method": "Learned potentials made this structure. NEP89 quenched the two films, and PET-MAD relaxed them, and then, with every mass set to 25 u, melted the middle of the stack at 5000 K, held it at 3200 K for 4.5 ps, cooled it to 1400 K in 9 ps and then to 100 K, and relaxed it. r²SCAN at 500 eV (PAW, Γ point, dipole correction) then relaxed it for up to 12 steps, towards 0.12 eV/Å. Atoms tagged 0 stayed where the potentials put them, and those tagged 2 moved as one body. The undoped stacks' and crystalline oxides' values were calculated beforehand in the DFT code, with the same PAW files. A threshold shift is the vacuum step of a blank, which is the same stack with a layer of HfO₂, less this stack's.", "check_against_measurements": "This method missed its check: for six elements, differences between mean shifts were 0.32 V off, where 0.25 was allowed and predicting no change gives 0.44. That supports a large change's direction, and not its size. The other quantities are unchecked. No measured shift was compared for Ga. Measured with Y alone, in other stacks: −0.14 V for 0.1 nm of its oxide, and −0.22 V for 0.7 nm (Zheng et al., IEEE Transactions on Electron Devices, 2022).", "limits": "There is no silicon channel, gate metal or fixed charge, and the layer was put at the interface by hand. The potentials have no explicit long-range electrostatics. PET-MAD's energies favour large dipoles more than r²SCAN's do, so it probably exaggerates differences between layers. The slab's free faces can set its gap. The melt's height is fixed by an assumed volume for each oxide, which the added thickness mostly repeats.", "note": "This is one small glass. Its step scatters from glass to glass by 0.6 to 1.2 V, depending on the layer, so only the mean of many is a prediction. A state's shares are as the DFT code divides it among the atoms, and another division would give other shares.", "zero_of_the_shifts": "The blank only adds HfO₂ to HfO₂, which should shift nothing, yet its vacuum step lies 0.26 ± 0.05 V from that of the stack with no layer, for an unknown cause. So the zero of these shifts is unsure by about that much, and those from the blank were mostly more negative than the measured ones. This layer's mean shift is negative from the blank and positive from the stack with no layer, so the calculation doesn't show which way it moves a threshold.", "threshold_shift_of_all_cells_V": {"mean": -0.249, "standard_error": 0.071, "cells": 126, "mean_from_the_stack_with_no_layer": 0.009}, "r2SCAN": {"vacuum_step_hafnia_less_silica_eV": -1.008, "slab_gap_eV": 4.223, "highest_filled_state_shares": {"Si": 0.0, "O": 0.95, "Hf": 0.05, "Y": 0.0, "Ga": 0.0}, "lowest_empty_state_shares": {"Si": 0.0, "O": 0.46, "Hf": 0.53, "Y": 0.0, "Ga": 0.01}, "threshold_shift_V": -0.24, "largest_force_left_eV_per_angstrom": 0.104, "dopants": {"Ga": {"effective_coordination_number": 3.9, "oxygen_bond_angstrom": 1.844, "share_of_its_oxygens_on_Si": 0.25, "share_of_its_oxygens_on_Hf": 0.69}, "Y": {"effective_coordination_number": 5.19, "oxygen_bond_angstrom": 2.259, "share_of_its_oxygens_on_Si": 0.53, "share_of_its_oxygens_on_Hf": 0.47}}, "Si_O_Si_bridges": 42, "oxygens_on_one_Si": 12, "O_O_bonds": 0}, "structure_from_the_learned_potentials": {"cell_angstrom": [10.5, 10.5, 29.0], "elements": "Si O O O O O O Si O Si O O Si O Si Si O O O O O O O Si O Si Si Si O Si O O Si O Si O O O Si Si O O O O O O Si Si O O O O O O Si Si O O O O O Si Si O O O O Si O Si O Si Hf O O Hf O O Hf Hf Hf O O Hf O O Hf O O O O O O Hf Hf O O Hf O O O O O O O O Hf O O Hf O O Hf Hf O O Hf O O O O O O Hf O Hf O O O Hf O O O Hf Hf Hf Hf O O O O O Hf Hf Y O O Ga O O Ga O Y O O O O Y Y Ga O O Ga O", "tags": "11101010101011101001100101010110001111101001011000011100110100110100000121111222111222112121221211121112111222122122121122212111121221212121222211111111111111111111", "positions_angstrom": [[8.718, 3.389, 11.452], [3.743, 10.174, 10.399], [9.742, 4.634, 11.672], [4.388, 4.452, 6.229], [1.864, 5.324, 11.71], [7.135, 4.186, 6.162], [1.193, 0.354, 10.602], [8.097, 5.47, 6.537], [6.344, 6.976, 13.106], [2.338, 1.19, 5.973], [6.36, 9.537, 13.095], [5.652, 2.505, 7.606], [5.488, 7.126, 9.795], [6.873, 6.267, 10.141], [9.807, 5.111, 15.291], [0.326, 8.301, 8.598], [8.174, 8.195, 11.73], [5.387, 7.601, 8.207], [7.51, 8.94, 7.14], [3.784, 9.097, 14.331], [4.534, 1.649, 12.113], [2.685, 3.723, 7.941], [7.8, 0.941, 7.731], [0.747, 1.875, 10.962], [9.202, 10.196, 5.585], [6.651, 8.264, 12.15], [0.176, 9.542, 5.916], [0.369, 5.561, 12.344], [9.549, 5.746, 5.836], [4.44, 1.119, 10.562], [0.013, 7.095, 12.094], [5.148, 8.707, 5.945], [6.307, 1.23, 8.378], [0.181, 9.492, 7.53], [2.231, 9.608, 10.604], [4.305, 4.493, 12.292], [9.824, 8.395, 9.87], [4.129, 6.373, 10.386], [7.375, 5.013, 9.254], [5.132, 10.328, 6.201], [7.586, 3.231, 12.586], [1.743, 5.409, 6.001], [5.978, 4.854, 8.443], [1.691, 2.471, 12.099], [0.517, 6.892, 7.808], [3.526, 2.108, 9.68], [3.452, 5.778, 11.751], [0.481, 6.482, 6.234], [0.49, 7.967, 5.448], [2.345, 2.781, 5.516], [3.814, 0.568, 5.656], [5.727, 8.368, 10.808], [1.78, 8.606, 9.407], [9.654, 2.048, 11.336], [2.765, 4.144, 6.371], [6.256, 7.944, 6.876], [7.9, 3.735, 10.075], [1.666, 7.702, 14.573], [8.501, 5.274, 8.113], [6.004, 1.212, 9.987], [6.557, 0.323, 5.538], [7.849, 10.387, 6.469], [2.751, 8.263, 13.468], [10.194, 9.672, 12.414], [1.267, 0.123, 5.344], [0.942, 2.644, 9.541], [5.297, 0.058, 7.827], [2.272, 2.344, 8.686], [1.971, 1.234, 7.557], [5.749, 4.013, 7.052], [7.004, 6.656, 6.257], [9.73, 8.409, 11.535], [10.01, 2.172, 23.221], [4.093, 2.108, 19.146], [6.913, 3.922, 19.978], [2.534, 5.507, 18.725], [8.23, 4.693, 15.225], [3.612, 3.921, 23.648], [2.17, 7.42, 22.126], [4.76, 5.67, 23.214], [1.828, 2.59, 15.941], [9.898, 6.531, 16.127], [2.065, 0.368, 19.986], [10.008, 5.672, 23.23], [6.01, 5.67, 21.629], [6.052, 0.419, 23.595], [0.664, 2.244, 19.548], [1.434, 1.784, 17.795], [8.86, 7.423, 23.656], [2.85, 3.573, 14.466], [8.864, 0.428, 23.656], [6.244, 0.29, 15.555], [8.861, 3.92, 23.651], [4.759, 9.167, 23.22], [0.908, 9.055, 19.491], [0.76, 9.165, 21.644], [3.633, 1.517, 16.427], [8.469, 3.468, 17.263], [2.514, 4.295, 17.056], [0.803, 3.923, 23.594], [2.203, 6.793, 17.135], [2.249, 8.91, 12.077], [1.786, 3.936, 19.876], [3.288, 9.168, 21.832], [7.881, 9.478, 18.007], [10.124, 0.3, 19.626], [8.301, 7.364, 17.412], [8.539, 2.173, 21.832], [0.804, 0.422, 23.594], [7.425, 7.422, 22.122], [4.444, 5.492, 19.034], [3.612, 7.42, 23.646], [10.011, 9.171, 23.231], [6.334, 5.775, 19.376], [8.538, 9.174, 21.845], [3.284, 5.67, 21.831], [8.185, 10.248, 15.836], [0.766, 2.171, 21.639], [4.757, 9.936, 18.582], [9.406, 2.948, 18.916], [0.758, 5.675, 21.642], [3.29, 2.169, 21.837], [6.053, 3.927, 23.594], [5.93, 2.257, 19.507], [3.612, 0.418, 23.65], [6.324, 9.075, 19.297], [10.137, 9.53, 15.531], [5.071, 6.033, 15.287], [7.894, 5.384, 17.948], [7.426, 0.423, 22.128], [1.973, 7.377, 19.9], [8.537, 5.673, 21.841], [6.052, 7.416, 23.59], [0.877, 8.147, 16.418], [7.423, 3.923, 22.122], [3.152, 0.575, 18.211], [4.759, 2.17, 23.227], [7.132, 0.575, 19.857], [6.013, 2.176, 21.644], [8.584, 0.738, 14.163], [0.802, 7.422, 23.604], [6.013, 9.166, 21.637], [2.174, 3.92, 22.122], [2.175, 0.419, 22.123], [6.328, 4.844, 13.876], [1.014, 1.313, 14.696], [8.671, 1.349, 17.02], [5.41, 1.883, 16.111], [7.706, 8.232, 15.735], [1.832, 9.478, 17.707], [8.658, 0.577, 18.697], [10.325, 3.837, 16.226], [6.608, 1.259, 13.291], [7.36, 7.411, 20.07], [10.11, 8.086, 18.187], [6.231, 7.474, 17.976], [0.279, 5.22, 13.974], [2.993, 5.659, 15.336], [5.625, 8.184, 14.913], [3.292, 2.963, 12.78], [3.457, 6.824, 13.017], [5.739, 2.829, 14.599], [10.363, 0.138, 13.953], [6.467, 2.673, 17.527]]}, "structure_after_r2SCAN": {"cell_angstrom": [10.5, 10.5, 29.0], "elements": "Si O O O O O O Si O Si O O Si O Si Si O O O O O O O Si O Si Si Si O Si O O Si O Si O O O Si Si O O O O O O Si Si O O O O O O Si Si O O O O O Si Si O O O O Si O Si O Si Hf O O Hf O O Hf Hf Hf O O Hf O O Hf O O O O O O Hf Hf O O Hf O O O O O O O O Hf O O Hf O O Hf Hf O O Hf O O O O O O Hf O Hf O O O Hf O O O Hf Hf Hf Hf O O O O O Hf Hf Y O O Ga O O Ga O Y O O O O Y Y Ga O O Ga O", "tags": "11101010101011101001100101010110001111101001011000011100110100110100000121111222111222112121221211121112111222122122121122212111121221212121222211111111111111111111", "positions_angstrom": [[8.674, 3.281, 11.322], [3.738, 10.114, 10.265], [9.693, 4.541, 11.464], [4.388, 4.452, 6.229], [1.823, 5.262, 11.518], [7.135, 4.186, 6.162], [1.217, 0.34, 10.504], [8.097, 5.47, 6.537], [6.297, 6.853, 13.045], [2.338, 1.19, 5.973], [6.265, 9.42, 13.101], [5.652, 2.505, 7.606], [5.484, 7.07, 9.765], [6.88, 6.222, 10.145], [9.735, 4.975, 15.054], [0.326, 8.301, 8.598], [8.122, 8.17, 11.724], [5.387, 7.601, 8.207], [7.51, 8.94, 7.14], [3.702, 8.858, 14.401], [4.446, 1.518, 12.055], [2.685, 3.723, 7.941], [7.8, 0.941, 7.731], [0.7, 1.834, 10.869], [9.202, 10.196, 5.585], [6.594, 8.172, 12.147], [0.176, 9.542, 5.916], [0.32, 5.47, 12.137], [9.549, 5.746, 5.836], [4.414, 1.051, 10.494], [-0.046, 6.999, 11.888], [5.148, 8.707, 5.945], [6.307, 1.23, 8.378], [0.181, 9.492, 7.53], [2.231, 9.583, 10.566], [4.253, 4.391, 12.12], [9.722, 8.382, 9.77], [4.111, 6.292, 10.257], [7.377, 4.98, 9.239], [5.132, 10.328, 6.201], [7.545, 3.122, 12.449], [1.743, 5.409, 6.001], [5.978, 4.854, 8.443], [1.608, 2.467, 12.007], [0.517, 6.892, 7.808], [3.524, 2.103, 9.669], [3.41, 5.687, 11.596], [0.481, 6.482, 6.234], [0.49, 7.967, 5.448], [2.345, 2.781, 5.516], [3.814, 0.568, 5.656], [5.675, 8.294, 10.802], [1.746, 8.536, 9.432], [9.601, 1.939, 11.211], [2.765, 4.144, 6.371], [6.256, 7.944, 6.876], [7.836, 3.619, 9.956], [1.539, 7.528, 14.328], [8.501, 5.274, 8.113], [5.996, 1.171, 9.987], [6.557, 0.323, 5.538], [7.849, 10.387, 6.469], [2.722, 8.144, 13.378], [10.225, 9.589, 12.235], [1.267, 0.123, 5.344], [0.908, 2.644, 9.478], [5.297, 0.058, 7.827], [2.272, 2.344, 8.686], [1.971, 1.234, 7.557], [5.749, 4.013, 7.052], [7.004, 6.656, 6.257], [9.662, 8.338, 11.422], [9.879, 2.032, 22.907], [3.984, 1.937, 18.854], [6.786, 3.787, 19.678], [2.402, 5.408, 18.496], [8.157, 4.566, 14.989], [3.481, 3.781, 23.334], [2.039, 7.28, 21.812], [4.63, 5.529, 22.9], [1.719, 2.501, 15.718], [9.831, 6.381, 15.903], [1.96, 0.231, 19.686], [9.877, 5.532, 22.916], [5.879, 5.53, 21.315], [5.921, 0.279, 23.281], [0.552, 2.117, 19.249], [1.316, 1.619, 17.512], [8.729, 7.283, 23.342], [2.799, 3.493, 14.302], [8.733, 0.288, 23.342], [6.176, 0.189, 15.416], [8.73, 3.78, 23.337], [4.628, 9.027, 22.906], [0.795, 8.945, 19.204], [0.629, 9.025, 21.33], [3.522, 1.395, 16.157], [8.361, 3.335, 16.975], [2.361, 4.19, 16.847], [0.672, 3.783, 23.28], [2.116, 6.687, 16.898], [2.303, 8.938, 12.049], [1.687, 3.787, 19.599], [3.157, 9.028, 21.518], [7.791, 9.332, 17.731], [10.004, 0.179, 19.341], [8.239, 7.213, 17.182], [8.408, 2.033, 21.518], [0.673, 0.282, 23.28], [7.294, 7.282, 21.808], [4.319, 5.38, 18.731], [3.481, 7.28, 23.333], [9.88, 9.031, 22.917], [6.21, 5.624, 19.052], [8.407, 9.034, 21.531], [3.153, 5.53, 21.517], [8.094, 10.098, 15.572], [0.636, 2.031, 21.325], [4.628, 9.748, 18.244], [9.32, 2.862, 18.623], [0.627, 5.535, 21.328], [3.16, 2.029, 21.524], [5.922, 3.787, 23.28], [5.811, 2.115, 19.215], [3.482, 0.278, 23.336], [6.2, 8.936, 18.974], [10.079, 9.437, 15.313], [4.996, 5.814, 15.15], [7.776, 5.244, 17.668], [7.295, 0.283, 21.814], [1.861, 7.259, 19.624], [8.406, 5.533, 21.527], [5.921, 7.276, 23.276], [0.781, 8.01, 16.159], [7.292, 3.783, 21.808], [3.041, 0.42, 17.904], [4.628, 2.03, 22.913], [7.002, 0.43, 19.547], [5.882, 2.036, 21.33], [8.515, 0.626, 13.926], [0.671, 7.282, 23.29], [5.882, 9.026, 21.323], [2.043, 3.78, 21.808], [2.044, 0.279, 21.809], [6.242, 4.709, 13.686], [0.939, 1.238, 14.456], [8.564, 1.222, 16.754], [5.296, 1.764, 15.884], [7.701, 8.072, 15.487], [1.728, 9.335, 17.429], [8.538, 0.437, 18.412], [10.243, 3.688, 15.961], [6.539, 1.14, 13.117], [7.228, 7.265, 19.73], [10.016, 7.949, 17.941], [6.114, 7.366, 17.604], [0.217, 5.1, 13.752], [2.91, 5.542, 15.151], [5.553, 7.946, 14.95], [3.245, 2.87, 12.646], [3.431, 6.733, 12.855], [5.647, 2.7, 14.376], [10.299, 0.053, 13.76], [6.355, 2.576, 17.259]]}, "run_times": ["melt and quench of 2 cells with the learned potential PET-MAD, 64 runs (164 atoms): 1,965 to 5,488 s each on 4 vCPUs (AMD EPYC, Intel Xeon).", "r²SCAN relaxation, 127 runs (164 atoms): 103 to 983 s each on 16 vCPUs (AMD EPYC, Intel Xeon).", "HSE06 single point, 4 runs (164 atoms): 441 to 606 s each on 16 vCPUs (AMD EPYC)."]}